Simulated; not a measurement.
{"formula": "C16H20F12O4", "space_group": "P-1", "property": "orbital make-up of the electronic states", "method": {"name": "r²SCAN+rVV10, with Löwdin's projections of the states", "program": "our DFT code", "known_error": "In our tests on 61 crystals, our DFT code and VASP agreed within 0.05 eV on a centre and 1 point on a share nine times in ten, but another choice of orbitals often changes a share by 10 to 60% of itself, and typically moves a centre by 0.1 eV, or by 0.3 for an early metal's d and 0.7 for a metal's p."}, "notes": ["Our DFT code projects the states on free atoms' orbitals, made orthogonal by Löwdin's method, and our own script averages over energy, so counts and shares are approximate.", "A shell's centre is the mean energy of the middle 80% of its filled states, over all its element's atoms, and its marks are the means around their 10% and 90% points. Its count includes its share of the bonds, so a formally empty shell has one too.", "What a shell has below the lowest energy that is counted, as in the 2s bands of N, O and F, is left out, so its count can be short.", "Energies are from the valence-band top, and states are counted down to −12 eV. A shell may have gaps between its marks, so its centre is a mean and needn't be a level. Weight in a distant band can pull a mark far out, and the centre too.", "The shares of the highest filled and the lowest empty state are means over any states that are degenerate with them. Those within 0.3 eV can differ, since a flatter band nearby can outweigh that state.", "The remaining notes are on the crystal's structure and ground state.", "In a crystal of molecules, the gap in r²SCAN+rVV10 was typically 35 to 45% narrower than by G₀W₀ in our tests."], "caution": "Some of these results are doubtful; see the notes after them.", "values": {"filled_shells": {"C 2p": {"electrons_per_atom": 2.5, "centre_eV": -4.75, "lower_mark_eV": -9.2, "upper_mark_eV": -1.4}, "H 1s": {"electrons_per_atom": 0.7, "centre_eV": -4.09, "lower_mark_eV": -9.5, "upper_mark_eV": -1.1}, "O 2p": {"electrons_per_atom": 4.5, "centre_eV": -3.11, "lower_mark_eV": -8.5, "upper_mark_eV": -0.1}, "F 2p": {"electrons_per_atom": 5.3, "centre_eV": -5.4, "lower_mark_eV": -9.3, "upper_mark_eV": -3.5}}, "shares_within_0.3_eV_of_the_valence_band_top_percent": {"O 2p": 67, "H 1s": 13, "C 2p": 13, "F 2p": 3, "the rest": 3}, "shares_within_0.3_eV_of_the_conduction_band_bottom_percent": {"H 1s": 30, "C 2p": 28, "F 2p": 3, "O 2p": 2, "the rest": 37}, "shares_of_the_highest_filled_state_percent": {"O 2p": 64, "C 2p": 16, "H 1s": 12, "F 2p": 5, "the rest": 4}, "shares_of_the_lowest_empty_state_percent": {"H 1s": 33, "C 2p": 21, "F 2p": 2, "O 2p": 1, "the rest": 43}}, "structure": {"cell": {"a": 5.399, "b": 9.457, "c": 9.636, "alpha": 99.64, "beta": 104.06, "gamma": 93.23}, "sites": [["C", "2i", 0.0462, 0.4346, 0.3046], ["C", "2i", 0.0624, 0.3736, 0.1476], ["C", "2i", 0.128, 0.215, 0.1373], ["C", "2i", 0.2313, 0.6156, 0.0906], ["C", "2i", 0.2753, 0.4602, 0.1088], ["C", "2i", 0.3118, 0.142, 0.5474], ["C", "2i", 0.3204, 0.0844, 0.6867], ["C", "2i", 0.4452, 0.8513, 0.1927], ["H", "2i", 0.0694, 0.6557, 0.129], ["H", "2i", 0.1535, 0.0863, 0.4579], ["H", "2i", 0.1487, 0.1075, 0.7243], ["H", "2i", 0.2695, 0.8736, 0.227], ["H", "2i", 0.2877, 0.2566, 0.563], ["H", "2i", 0.3127, 0.4024, 0.0094], ["H", "2i", 0.322, 0.9673, 0.6684], ["H", "2i", 0.438, 0.8934, 0.0927], ["H", "2i", 0.4505, 0.4641, 0.1947], ["H", "2i", 0.4899, 0.1282, 0.5142], ["O", "2i", 0.1888, 0.627, 0.9381], ["O", "2i", 0.4573, 0.6982, 0.1654], ["F", "2i", 0.0241, 0.4308, 0.6866], ["F", "2i", 0.0481, 0.87, 0.8307], ["F", "2i", 0.1272, 0.6438, 0.6538], ["F", "2i", 0.1357, 0.161, -0.0001], ["F", "2i", 0.2729, 0.4405, 0.4011], ["F", "2i", 0.3571, 0.203, 0.2248]], "relaxed_in": "r²SCAN+rVV10", "starting_structure": "a measured one from the Crystallography Open Database"}, "ground_state": {"method": "r²SCAN+rVV10", "program": "our DFT code", "energy_above_hull_meV_per_atom": 273, "magnetic_order": "none"}, "notes_on_the_results": {"notes": ["The rest of the states lies in shells that aren't named, such as most elements' outer s, or in no orbital, as between the atoms. At the lowest empty state it is so large that the named shells are a poor description.", "The remaining notes are on the crystal's structure and ground state.", "Its volume ends 7% smaller than in the measured structure from which it began. The calculation leaves out thermal and zero-point expansion."]}, "run_times": {"this_property": ["Our DFT code, r²SCAN+rVV10 single point with density of states (52 atoms, 45 k-points, 396-point k-mesh for the density of states): 1.9 min on 16 vCPUs (Intel Xeon)."]}}